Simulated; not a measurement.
{"formula": "La2PtAl", "space_group": "Amm2", "property": "plasma frequency and Fermi velocity", "method": {"name": "r²SCAN", "program": "The DFT code and BoltzTraP2 26.3.1", "known_error": "In our tests on 28 metals, its plasma frequencies missed the measured ones by 13% in the median and were mostly too high, most of all in the magnets Fe and FeSn, at 1.7 and 2.6 times the measured."}, "notes": ["BoltzTraP2 interpolated the bands from 323 irreducible k-points. The sums over the Fermi surface are at 300 K, without spin–orbit coupling. The plasma frequency is Drude's, unscreened. All electrons are taken to have one mean free path λ, which isn't calculated. Correlations that make electrons heavier are left out.", "These are the figures of the magnetic order that is given, and can change much with that order."], "caution": "The crystal's structure or ground state is in some doubt; see the notes after the results.", "values": {"plasma_frequency_eV": 2.96, "rms_fermi_velocity_1e5_m_per_s": 3.02, "resistivity_times_mean_free_path_1e-16_ohm_m2": 19.0, "lowest_plasma_frequency_eV": 2.48, "highest_plasma_frequency_eV": 3.36, "resistivity_times_mean_free_path_along_best_axis_1e-16_ohm_m2": 15.8, "resistivity_times_mean_free_path_along_worst_axis_1e-16_ohm_m2": 23.6, "spin_polarisation_of_current_percent": -7}, "structure": {"cell": {"a": 4.398, "b": 4.704, "c": 10.51}, "sites": [["La", "2a", 0, 0, 0], ["La", "2b", 0.5, 0, 0.2966], ["Pt", "2a", 0, 0, 0.7188], ["Al", "2b", 0.5, 0, 0.5975]], "relaxed_in": "r²SCAN", "starting_structure": "a calculated one from the Alexandria database"}, "ground_state": {"method": "r²SCAN", "program": "dft", "energy_above_hull_meV_per_atom": 73, "magnetic_order": "ferromagnetic", "kind_of_order_is_decided_in_this_method": false}, "notes_on_the_results": {"notes": ["The plasma frequency is 3.36 eV along a, 2.97 along b and 2.48 along c, with a root mean square of 2.96.", "The resistivity times λ is 15.8 × 10⁻¹⁶ Ω m² along a, 19.1 along b and 23.6 along c, with a harmonic mean of 19.0.", "The mean plasma frequency is 2.02 eV for the majority spin and 2.17 eV for the minority spin, which add in squares. In these sums the two spins have 0.48 and 0.52 states per eV and atom, with root-mean-square velocities of 2.96 and 3.07 × 10⁵ m/s. With one relaxation time, the current's spin polarisation is 7%, in favour of the minority spin.", "The remaining notes are on the crystal's structure and ground state.", "The magnetic order is undecided, since the lowest states are too close to rank with confidence. DFT often gives a metal weak moments that the real one lacks, so this one's may not be real."]}, "run_times": {"this_property": ["r²SCAN single point with band energies, 3 runs (4 atoms, 2,048 k-points, spin-polarised): from 28 s (bands at 125 k-points) to 40 s (bands at 320 k-points) on 16 vCPUs (AMD EPYC), summing to 1.7 min.", "BoltzTraP2, band interpolation and Boltzmann transport, 2 runs (4 atoms, 8 bands): 6 s (125 irreducible k-points) and 6 s (323 irreducible k-points) on 4 vCPUs (AMD EPYC).", "Together these used 28 vCPU-minutes."]}}